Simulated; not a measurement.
{"material": "amorphous Ta₆₁Al₂₂Si₁₇ oxide", "family": "optical oxide films and glasses", "design": {"base": "Ta", "second": "Al", "second_percent": 22, "third": "Si", "third_percent": 17, "fourth": null, "fourth_percent": 0}, "nominal_atomic_percent": {"Al": 6.89, "O": 68.7, "Si": 5.32, "Ta": 19.09}, "method": "One cell of this glass, which learned potentials quenched from the melt and DFT then relaxed. One cell's values scatter about the glass's. Springs kept the hot anions from pairing. So fast a quench leaves more disorder than a real glass has, and the composition may really crystallise or unmix. VASP then calculated the cells in r²SCAN+rVV10 at one k-point, without spin. A cell counts as relaxed if no force is over 0.15 eV/Å. A learned potential proposes how the ions follow a strain or a field, and directions in which it slides are pinned. That can leave one cell's modulus a fifth too high. The moduli are Voigt's averages, an upper bound. Neighbours are counted within 1.32 times the cation's usual distance to its three nearest anions, and their means are over the cations. The mean bond length averages each kind of bond's median. The formation energy is from the elements' crystals and molecules, whose runs had their own cutoff and k-meshes, with no correction. The electrons' responses are plain r²SCAN's. The spectrum is of independent electrons on a finer mesh, with the empty bands raised by HSE06's shift. Tauc's line is fitted where α is 30,000 to 200,000 per cm, and no gap is given where it ends well below the cells' lowest transitions. The index is at 633 nm, from ε∞ in a finite field, with that spectrum's dispersion.", "check_against_measurements": {"summary": "Against measurements on dense films and bulk glasses of oxides and oxynitrides, this method's mean error, and its root-mean-square error in a change, were: density 1% low and 5% (45 cases); Young's modulus 18% low and 21% (29 cases); index 1% high and 3% (34 cases); dielectric constant κ 3% low and 37% (76 cases); Tauc gap 13% low and 23% (31 cases, and 1 with no value). Over amorphous materials of all sorts, they were 1% high and 2% for 50 bond lengths, and 1% high and 13% for 53 coordination numbers. No formation energy or thermal conductivity was compared.", "properties": {"density": {"bar": "met", "least_change_taken_as_resolved": "12%"}, "Young's modulus": {"bar": "missed, with an error in a change of 21% (23% among films), against a bar of 11% and 64% for predicting no change", "least_change_taken_as_resolved": "26%"}, "refractive index": {"bar": "missed, with an error in a change of 4.1% among films, against a bar of 3.5% and 19% for predicting no change", "least_change_taken_as_resolved": "7%"}, "dielectric constant κ": {"bar": "missed, with an error in a change of 37% (45% among films), against a bar of 15% and 90% for predicting no change", "least_change_taken_as_resolved": "57%"}, "Tauc gap": {"bar": "missed, with an error in a change of 23%, against a bar of 9% and 39% for predicting no change", "least_change_taken_as_resolved": "26%"}, "mean bond length": {"bar": "missed, with an error in a change of 2.7% among films, against a bar of 2% and 22% for predicting no change", "least_change_taken_as_resolved": "4%"}, "mean coordination number": {"bar": "missed, with an error in a change of 13% (15% among films), against a bar of 10% and 69% for predicting no change", "least_change_taken_as_resolved": "17%"}}}, "atoms_in_the_cell": {"Al": 7, "O": 68, "Si": 5, "Ta": 19}, "density_g_per_cm3": 5.95, "youngs_modulus_gpa": 90.034, "mean_coordination": 5.065, "mean_bond_length_angstrom": 1.871, "formation_energy_ev_per_atom": -3.032, "static_dielectric_constant": 12.596, "refractive_index": 1.914, "tauc_gap_ev": 4.816, "bulk_modulus_gpa": 70.563, "shear_modulus_gpa": 34.969, "electronic_dielectric_constant": 3.54, "hse06_gap_between_levels_at_gamma_ev": 4.865, "failures": [], "structure_from_the_learned_potential": {"cubic_cell_side_angstrom": 11.127, "positions_angstrom": {"Al": [[6.762, 7.257, 10.899], [10.678, 1.034, 7.46], [6.104, 4.462, 1.339], [8.497, 10.596, 9.056], [3.919, 9.487, 8.93], [8.733, 6.178, 1.353], [7.8, 2.113, 7.951]], "O": [[9.705, 7.524, 8.322], [7.981, 9.684, 4.451], [6.527, 1.087, 7.274], [6.992, 3.007, 0.895], [6.995, 5.912, 1.012], [4.854, 9.611, 10.386], [11.024, 2.742, 7.294], [9.88, 3.562, 4.798], [9.904, 4.902, 1.076], [5.028, 6.729, 10.779], [0.43, 0.089, 10.935], [5.291, 4.404, 2.875], [10.963, 0.612, 5.774], [1.39, 2.47, 4.197], [5.27, 1.59, 10.471], [4.442, 8.091, 8.05], [8.624, 6.99, 10.763], [2.318, 1.047, 9.418], [6.851, 8.769, 0.824], [7.056, 4.346, 4.873], [3.236, 8.156, 5.482], [9.041, 7.754, 2.088], [4.217, 2.501, 8.255], [0.532, 7.877, 6.245], [1.149, 0.436, 2.754], [7.953, 9.906, 7.503], [3.584, 1.4, 3.37], [6.782, 7.604, 3.551], [4.781, 2.934, 5.67], [7.865, 6.599, 6.563], [5.558, 6.277, 5.373], [3.138, 5.083, 4.623], [6.86, 7.604, 9.064], [4.718, 0.227, 1.399], [9.395, 7.152, 4.778], [1.312, 9.081, 1.252], [1.371, 7.427, 3.836], [9.419, 9.47, 10.007], [2.75, 0.986, 6.127], [3.959, 7.006, 3.102], [2.047, 6.537, 1.181], [2.636, 6.784, 9.619], [8.487, 3.17, 6.717], [0.508, 5.074, 3.32], [0.393, 10.897, 8.297], [6.032, 8.725, 6.029], [5.213, 4.107, 10.773], [11.107, 7.495, 10.468], [6.41, 1.953, 3.596], [9.129, 0.98, 8.336], [2.202, 9.506, 9.731], [2.753, 4.184, 2.19], [6.963, 10.816, 2.16], [1.52, 9.895, 4.71], [5.411, 0.169, 5.285], [2.823, 1.91, 0.698], [4.877, 9.662, 3.492], [4.22, 10.85, 7.913], [10.409, 5.198, 6.772], [0.325, 2.782, 1.758], [9.643, 10.239, 2.146], [2.845, 4.117, 9.931], [8.197, 0.915, 5.311], [8.908, 2.523, 2.867], [7.262, 3.025, 9.296], [8.576, 5.351, 3.112], [7.336, 0.041, 10.238], [5.144, 5.572, 8.083]], "Si": [[1.314, 10.926, 9.574], [6.361, 2.819, 10.57], [9.616, 7.901, 9.885], [10.044, 3.639, 6.424], [1.646, 8.358, 5.117]], "Ta": [[10.252, 3.965, 2.624], [1.706, 7.73, 10.967], [4.147, 5.58, 9.666], [7.999, 9.192, 2.603], [3.483, 2.351, 10.091], [6.018, 7.271, 7.482], [2.128, 2.479, 2.382], [4.926, 4.477, 4.697], [0.235, 10.538, 1.538], [7.112, 10.514, 5.959], [1.417, 0.692, 4.881], [4.537, 1.257, 6.899], [7.995, 2.574, 4.481], [4.801, 8.047, 4.381], [5.214, 0.491, 3.214], [6.06, 10.532, 0.309], [2.223, 5.896, 3.077], [7.685, 6.242, 4.557], [9.993, 6.977, 6.56]]}}, "structure_relaxed_by_dft": {"cubic_cell_side_angstrom": 11.066, "positions_angstrom": {"Al": [[6.613, 7.231, 10.867], [10.674, 1.035, 7.393], [5.989, 4.407, 1.316], [8.528, 10.469, 8.987], [3.828, 9.277, 8.835], [8.602, 6.127, 1.339], [7.794, 2.043, 7.927]], "O": [[9.658, 7.404, 8.346], [7.85, 9.658, 4.365], [6.548, 0.952, 7.276], [7.073, 3.046, 0.972], [6.837, 5.902, 1.053], [4.807, 9.489, 10.253], [11.01, 2.74, 7.216], [9.806, 3.6, 4.756], [9.774, 4.852, 1.035], [4.893, 6.631, 10.663], [0.454, 0.275, 10.814], [5.214, 4.31, 2.871], [10.88, 0.612, 5.694], [1.344, 2.538, 4.153], [5.378, 1.467, 10.543], [4.264, 7.689, 8.146], [8.454, 6.931, 10.711], [2.494, 1.109, 9.401], [6.711, 8.736, 0.842], [7.011, 4.306, 4.867], [3.249, 8.103, 5.535], [8.942, 7.723, 2.062], [4.454, 2.371, 8.262], [0.573, 7.919, 6.298], [1.123, 0.471, 2.743], [8.076, 9.753, 7.406], [3.539, 1.428, 3.37], [6.729, 7.562, 3.551], [4.767, 2.855, 5.69], [7.83, 6.532, 6.578], [5.559, 6.226, 5.324], [3.125, 5.06, 4.651], [6.774, 7.69, 9.054], [4.502, 0.098, 1.409], [9.325, 7.136, 4.801], [1.082, 9.148, 1.248], [1.353, 7.402, 3.896], [9.474, 9.39, 9.978], [2.709, 1.074, 6.144], [3.944, 6.972, 3.1], [2.092, 6.632, 1.239], [2.336, 6.868, 9.502], [8.455, 3.138, 6.701], [0.465, 5.093, 3.253], [0.551, 10.91, 8.204], [5.96, 8.663, 6.113], [5.187, 3.901, 10.751], [10.94, 7.311, 10.609], [6.361, 1.926, 3.594], [9.143, 0.927, 8.282], [2.185, 9.504, 9.738], [2.716, 4.225, 2.17], [6.83, 10.847, 2.065], [1.616, 9.894, 4.713], [5.396, 0.161, 5.259], [2.91, 2.063, 0.657], [4.859, 9.594, 3.511], [4.164, 10.578, 7.747], [10.399, 5.197, 6.725], [0.327, 2.753, 1.669], [9.452, 10.279, 2.034], [2.978, 4.246, 9.569], [8.195, 0.891, 5.306], [8.917, 2.428, 2.861], [7.336, 2.928, 9.313], [8.504, 5.315, 3.082], [7.329, 10.982, 10.133], [5.328, 5.478, 7.958]], "Si": [[1.418, 10.991, 9.523], [6.449, 2.739, 10.6], [9.544, 7.798, 9.906], [10.003, 3.64, 6.379], [1.676, 8.362, 5.143]], "Ta": [[10.194, 3.928, 2.575], [1.594, 7.777, 10.977], [3.982, 5.893, 9.281], [7.887, 9.171, 2.498], [3.646, 2.514, 10.02], [6.134, 7.166, 7.433], [2.129, 2.491, 2.336], [4.904, 4.39, 4.697], [0.112, 10.677, 1.463], [7.115, 10.441, 5.952], [1.417, 0.753, 4.836], [4.515, 1.136, 6.852], [7.963, 2.533, 4.452], [4.784, 7.973, 4.397], [5.161, 0.45, 3.168], [5.91, 10.545, 0.222], [2.214, 5.888, 3.1], [7.645, 6.198, 4.524], [9.998, 6.98, 6.564]]}}, "run_times": ["melt and quench on the learned potential PET-MAD-S 1.6 (with VASP's single points, to correct its pressure), 6 runs (99 to 102 atoms): 7,012 to 7,991 s each on 4 vCPUs (AMD EPYC).", "r²SCAN+rVV10 relaxation in VASP, 6 runs (99 to 102 atoms): 505 to 1,620 s each on 16 vCPUs (AMD EPYC, Intel Xeon).", "r²SCAN response to a field in VASP, 4 runs (99 to 102 atoms): 1,132 to 3,382 s each on 16 vCPUs (AMD EPYC, Intel Xeon).", "r²SCAN+rVV10 force constants in VASP, 4 runs (99 to 102 atoms): 621 to 1,437 s each on 16 vCPUs (AMD EPYC, Intel Xeon).", "r²SCAN+rVV10 elastic constants in VASP, with no result: 1,439 s on 16 vCPUs (AMD EPYC).", "HSE06 levels in VASP, 4 runs (99 to 102 atoms): 188 to 247 s each on 16 vCPUs (AMD EPYC, Intel Xeon).", "r²SCAN optical spectrum in VASP, 4 runs (99 to 102 atoms): 637 to 882 s each on 16 vCPUs (AMD EPYC, Intel Xeon).", "r²SCAN+rVV10 elastic constants in VASP, 5 runs (99 to 102 atoms): 823 to 2,898 s each on 16 vCPUs (AMD EPYC, Intel Xeon).", "r²SCAN response to a field in VASP (again, by damped steps, as the Born charges had missed their sum rule) (102 atoms): 1,519 s on 16 vCPUs (Intel Xeon)."]}